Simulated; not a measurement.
{"compound": "Co(tmeda)(CH2SiMe3)2", "formula": "C14H38CoN2Si2", "g_per_mol": 349.6, "ligands_with_charges_guessed_from_their_bond_lengths": {"tmeda": "CN(C)CCN(C)C, bound by 2 N", "CH2SiMe3": "C[Si](C)(C)[CH2-], bound by 1 C"}, "crystal": "The start is a measured structure (at 293 K, Zhu et al., 2010, doi:10.1021/om901045s; COD 4067623). As it's used here, it's in C2/c and is made of molecules, with 4 C14H38CoN2Si2 in a primitive cell.", "method": "Plane-wave PAW DFT in VASP 6.6.1, at 520 eV, without spin–orbit coupling. rev-vdW-DF2 relaxed the crystal, with its cell and in its starting symmetry unless a mode at Γ proved clearly unstable, and the free molecule. r²SCAN-D4, r²SCAN+rVV10 and, in all but the dearest crystals, PBE0-D4 are single points on those structures. The compound is taken to stay this crystal and to evaporate whole: melting, other crystal forms, the loss of a ligand and decomposition weren't calculated, so a value doesn't show that it can be sublimed. Each molecule is in a cube that keeps it over 9 Å from its images, with a dipole correction. The crystal's k-mesh is 2×2×1 for its energies, in a primitive cell of 9.8×13.2×17.3 Å, and repeats over at least 10.5 Å for its relaxation. PBE0's exact exchange is cut off at 7 Å in both phases. No larger or smaller molecule was tried in the vapour. Its vibrations weren't calculated, so it has no vapour pressure, and the crystal's stability is untested.", "known_errors": ["In a check against measurements, rev-vdW-DF2 met our marks for enthalpies and temperatures, but missed our mark for changes between like compounds. They're mostly halides, carbonyls, cyclopentadienyls and β-diketonates, with no amide or alkoxide. Some vibrations, single points and gases' shapes were redone after its first scores.", "On 69 measured crystals the enthalpy's mean error was 13% in rev-vdW-DF2, 13% in r²SCAN-D4, 19% in r²SCAN+rVV10 and 11% in PBE0-D4, with biases of +8%, +3%, +17% and +3%. Part of that is the measurements', as two of one compound differ by 13% on average, in the 39 that have several. In rev-vdW-DF2 the change between 92 like pairs was off by 14 kJ/mol (81% of its mean size), with the right sign in 40 of the 53 changes of 10 kJ/mol or more.", "On 29, the kelvins at which a measured pressure is reached were off by 8%, 12%, 8% and 12%, in that order of methods, and the pressures by a mean 1.0, 1.6, 1.0 and 1.7 powers of ten. For the 16 metal-organics, hypothetical packings included, log10 of the calculated pressure over the measured one averaged +1.2, +1.9, +0.1 and +2.4, and 9 M(acac)3's entropies of sublimation were 12 to 20% too high, which r²SCAN+rVV10's high enthalpies offset.", "Hypothetical packings were off by 24% in 25 enthalpies and 15% in 6 temperatures, in rev-vdW-DF2. The worst temperature, ZrBr4's, was off by -44%.", "A second DFT program, our DFT code, repeated 44 early crystals' static energies on the same structures. It differed by a mean 1.5% in r²SCAN+rVV10, but was always lower in rev-vdW-DF2: by 4 to 7% for compounds with carbon, and by up to 18% for halides.", "In small crystals, 680 eV (six tested) or finer grids (five) moved the static energies by 0.6% at most. Another 3 Å on the least vacuum and the mesh's least repeat (eleven) moved them by up to 0.3%, or 2% in SbI3. A larger cell for the vibrations moved six crystals' entropies by up to 1.6%, and their lowest optical modes by up to 7%, but in 39 whose first cell had forces of over 0.04 eV/Å it moved the entropy by up to 6%, and in 17 of those a low mode by 10 to 58%. ", "For a random 30 early molecules of over 35 atoms, a longer search of the gas's shapes, from another seed, gained at most 0.6 kJ/mol (0.3% of the static energy). "], "spin": {"net_unpaired_electrons": "3", "about": "The lowest that was found in r²SCAN, for the molecule in its starting shape. It's held in both phases, with the crystal's molecules parallel.", "others_in_kJ_per_mol_above_it": {"1": 66, "5": 331}}, "sublimation": [{"change": "Co(tmeda)(CH2SiMe3)2, crystal → Co(tmeda)(CH2SiMe3)2, gas", "static_energy_kJ_per_mol": {"rev-vdW-DF2": 128.5, "r²SCAN-D4": 115.9, "r²SCAN+rVV10": 130.4, "range": "14.5 kJ/mol, 12% of their mean size"}, "enthalpy_at_298_K_kJ_per_mol_guessed_as_2RT_less": {"rev-vdW-DF2": 123.5, "r²SCAN-D4": 111.0, "r²SCAN+rVV10": 125.4, "range": "14.4 kJ/mol, 12% of their mean size"}}], "parts_of_the_first_static_energy_kJ_per_mol": {"parting_the_rigid_molecules_in_rev-vdW-DF2": 132.3, "their_relaxing_in_the_gas_in_rev-vdW-DF2": -3.9, "the_D4_term_of_r²SCAN-D4": 72.5}, "in_rev-vdW-DF2": {"mean_bonds_Å": {"measured": {"Co–C": 2.035, "Co–N": 2.183}, "relaxed_crystal": {"Co–C": 2.015, "Co–N": 2.147}, "gas": {"Co–C": 2.011, "Co–N": 2.165}}, "crystal": {"density_g_per_cm3": 1.134, "short_contacts_between_molecules_Å": {"H···H": 2.19, "C···H": 2.79, "Si···H": 3.28}, "space_group": "C2/c", "hall_symbol": "-C 2yc", "cell_Å_and_degrees": [24.391, 9.849, 17.304, 90.0, 99.975, 90.0], "fractional_sites": "Co 0.6246 0.8355 0.0711; Si 0.6515 0.1562 0.0305; Si 0.5904 0.7412 0.8864; N 0.6888 0.7895 0.1696; N 0.5687 0.7473 0.1398; C 0.7369 0.7204 0.1459; C 0.7076 0.9161 0.2116; C 0.5526 0.6084 0.1130; C 0.5177 0.8284 0.1384; C 0.6611 0.6989 0.2196; C 0.6017 0.7453 0.2203; C 0.7139 0.0723 0.9984; C 0.6750 0.2639 0.1213; C 0.6241 0.2820 0.9498; C 0.5151 0.7325 0.8997; C 0.5995 0.9106 0.8381; C 0.5998 0.6058 0.8117; C 0.6000 0.0299 0.0525; C 0.6393 0.7208 0.9805; H 0.7685 0.6931 0.1977; H 0.7563 0.7881 0.1079; H 0.7228 0.6282 0.1124; H 0.6717 0.9735 0.2247; H 0.7290 0.9792 0.1737; H 0.7365 0.8943 0.2670; H 0.5896 0.5453 0.1115; H 0.5284 0.6136 0.0533; H 0.5269 0.5601 0.1524; H 0.9905 0.2817 0.1760; H 0.9947 0.3341 0.0779; H 0.5288 0.9319 0.1592; H 0.6847 0.6955 0.2805; H 0.6613 0.5952 0.1956; H 0.5821 0.6780 0.2590; H 0.6016 0.8491 0.2441; H 0.7395 0.0139 0.0459; H 0.7412 0.1468 0.9767; H 0.6994 0.0000 0.9505; H 0.6383 0.3105 0.1401; H 0.6965 0.2036 0.1711; H 0.7033 0.3463 0.1100; H 0.6104 0.2301 0.8933; H 0.6565 0.3562 0.9416; H 0.5882 0.3394 0.9639; H 0.5053 0.6342 0.9246; H 0.5050 0.8131 0.9391; H 0.9866 0.2445 0.8431; H 0.5891 0.9961 0.8741; H 0.5721 0.9160 0.7802; H 0.6428 0.9245 0.8289; H 0.6420 0.6095 0.7968; H 0.5695 0.6168 0.7566; H 0.5943 0.5043 0.8363; H 0.5643 0.0185 0.0035; H 0.5823 0.0680 0.1033; H 0.6823 0.7455 0.9721; H 0.6399 0.6125 0.9988"}, "gas": {"Co(tmeda)(CH2SiMe3)2": {"search": "The learned potential OrbMol-v2 relaxed 32 shaken starts, with any groups turned, and no other isomer tried. DFT relaxed the shape that it has in the crystal's start, and the potential's lowest. They ended within 0.3 kJ/mol.", "ligand_atoms_at_bonding_distance": "Co has 2 C and 2 N", "dipole_D_in_r²SCAN": 8.04, "structure_Å": "Co -0.382 -0.347 0.005; Si 0.390 2.476 1.612; Si 2.289 -0.366 -1.959; N -1.225 -1.548 1.596; N -2.065 -1.051 -1.162; C -0.218 -2.422 2.222; C -1.817 -0.670 2.621; C -1.660 -2.137 -2.072; C -2.694 0.029 -1.943; C -2.271 -2.358 0.930; C -3.002 -1.545 -0.128; C 1.732 1.371 2.368; C -0.757 3.007 3.028; C 1.258 4.049 1.014; C 1.218 -0.117 -3.504; C 2.923 1.338 -1.452; C 3.791 -1.385 -2.512; C -0.587 1.637 0.260; C 1.355 -1.180 -0.572; H -0.676 -3.074 2.994; H 0.557 -1.801 2.692; H 0.259 -3.042 1.452; H -2.526 0.032 2.163; H -1.020 -0.082 3.092; H -2.340 -1.265 3.398; H -1.136 -2.928 -1.521; H -0.967 -1.734 -2.820; H -2.542 -2.572 -2.585; H -3.604 -0.332 -2.465; H -1.977 0.396 -2.690; H -2.957 0.859 -1.276; H -2.996 -2.755 1.670; H -1.777 -3.225 0.466; H -3.809 -2.158 -0.584; H -3.480 -0.667 0.332; H 1.304 0.490 2.876; H 2.325 1.927 3.113; H 2.422 0.998 1.594; H -1.493 3.747 2.670; H -1.321 2.167 3.462; H -0.183 3.476 3.845; H 1.998 3.831 0.228; H 1.788 4.551 1.841; H 0.529 4.763 0.597; H 0.874 -1.076 -3.927; H 0.333 0.503 -3.284; H 1.793 0.396 -4.293; H 2.090 2.020 -1.224; H 3.518 1.792 -2.262; H 3.566 1.284 -0.558; H 4.495 -1.531 -1.677; H 4.339 -0.892 -3.334; H 3.485 -2.384 -2.864; H -0.314 2.061 -0.729; H -1.662 1.879 0.410; H 2.015 -1.210 0.322; H 1.156 -2.241 -0.843"}}}, "doubts": ["Some of these results are doubtful; see the notes after them."], "notes_on_the_results": {"doubts": ["The crystal has no energy in PBE0-D4, whose run failed."]}, "run_times": ["r²SCAN single point on a molecule, to choose its spin, in VASP, 3 runs (57 atoms): 144 to 329 s each on 16 vCPUs (AMD EPYC).", "rev-vdW-DF2 relaxation of a crystal and its cell in VASP (228 atoms): 3,017 s on 32 vCPUs (AMD EPYC).", "single points on a crystal, up to r²SCAN+rVV10, in VASP (228 atoms): 3,442 s on 32 vCPUs (Intel Xeon).", "single points in VASP, with no result as it passed its time limit: 54,004 s on 32 vCPUs (AMD EPYC).", "single points in VASP, with no result as it passed its time limit: 54,004 s on 60 vCPUs (AMD EPYC).", "rev-vdW-DF2 single point on a molecule in its crystal's shape, in VASP (57 atoms): 4,122 s on 16 vCPUs (AMD EPYC).", "a search of a molecule's shapes, with the learned potential OrbMol-v2 (57 atoms): 155 s on 8 vCPUs (AMD EPYC).", "rev-vdW-DF2 relaxation of a molecule in VASP, 2 runs (57 atoms): 573 to 1,398 s each on 16 vCPUs (AMD EPYC).", "single points on a molecule, up to r²SCAN+rVV10, in VASP (57 atoms): 5,878 s on 16 vCPUs (AMD EPYC).", "single points on a molecule, up to PBE0, in VASP (57 atoms): 4,420 s on 16 vCPUs (AMD EPYC)."]}